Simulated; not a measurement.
{"formula": "SrMgAl", "space_group": "C2/m", "property": "Bader charges", "method": {"name": "r²SCAN, with Bader's analysis of the density", "program": "our DFT code", "known_error": "In our tests on over 100 crystals, our DFT code's and VASP's mean charges of an element differed by 0.01 e in the median, and by about 0.3 e at most, in perchlorates, where our DFT code's match a calculation with all the electrons."}, "notes": ["A Bader charge is not an oxidation state: in a salt it's usually smaller, and in an alloy it also counts how the atoms share the space.", "Our own script averages the atoms' charges, and gives any maximum of the density on a bond between two like atoms of a non-metal or metalloid to those atoms.", "Electrons between the atoms, as in an electride, count as an atom's unless the density has a maximum there."], "values": {"mean_charges_e": {"Sr": 1.27, "Mg": 0.7, "Al": -1.97}, "mean_basin_volumes_Å3": {"Sr": 22.7, "Mg": 18.6, "Al": 45.6}}, "structure": {"cell": {"a": 11.772, "b": 4.954, "c": 8.137, "beta": 132.91}, "sites": [["Sr", "4i", 0.0564, 0, 0.3067], ["Mg", "4i", 0.3211, 0, 0.9078], ["Al", "4i", 0.3519, 0, 0.3058]], "relaxed_in": "r²SCAN", "starting_structure": "a calculated one from the Alexandria database"}, "ground_state": {"method": "r²SCAN", "program": "our DFT code", "energy_above_hull_meV_per_atom": 39, "magnetic_order": "none"}, "run_times": {"this_property": ["Our DFT code, r²SCAN single point with Bader charges (6 atoms, 540 k-points): 31 s on 4 vCPUs (Intel Xeon)."]}}